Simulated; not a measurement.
{"formula": "Cu3VTe4", "space_group": "P-43m", "property": "self-trapping of a carrier as a small polaron", "of": {"carrier": "electron"}, "method": {"name": "r²SCAN+rVV10 supercell at one k-point, searched from several distortions in PBEsol, with the carrier's self-interaction avoided by taking its energy from an orbital of the distorted, neutral cell and its forces from a run with a twentieth of it", "program": "VASP 6.6.1, with our DFT code for the permittivities", "known_error": "In 34 cases in oxides and halides, of which only three were free holes, it agreed with measurement on whether a carrier traps itself."}, "notes": ["A starting distortion around a single atom was calculated for V and Cu, and for no other element.", "The values leave out spin–orbit coupling.", "The remaining notes are on the crystal's structure and ground state.", "r²SCAN+rVV10 puts Cu's and Ag's filled d levels too high, so such a compound's gap is typically 0.6 to 1.1 eV too narrow, and can close."], "values": {"trapping_energy_eV": 0.0}, "structure": {"cell": {"a": 5.846}, "sites": [["Cu", "3c", 0, 0.5, 0.5], ["V", "1b", 0.5, 0.5, 0.5], ["Te", "4e", 0.2467, 0.2467, 0.2467]], "relaxed_in": "r²SCAN+rVV10", "starting_structure": "a calculated one from the Materials Project"}, "ground_state": {"method": "r²SCAN+rVV10", "program": "our DFT code", "energy_above_hull_meV_per_atom": 0, "magnetic_order": "none"}, "notes_on_the_results": {"notes": ["The supercell has 48 atoms, and its images lie 10.1 Å apart. In that cell, at one mean-value k-point, away from Γ, VASP relaxed two starting distortions with PBEsol, in which none bound the electron, and then the likeliest of them with r²SCAN+rVV10. In r²SCAN+rVV10, at that k-point, the undistorted cell's lowest empty orbital is 74% on V, 14% on Cu and 11% on Te, counting only what lies within spheres about the atoms, which would miss much of it if it is s-like.", "No self-trapped electron was found. From the likeliest starting structure it spread too far to count as localised in both functionals, even when the forces that it exerts on the atoms were artificially increased. So the trapping energy is given as 0. A large polaron, wider than the cell, isn't ruled out."]}, "run_times": {"this_property": ["Our DFT code, r²SCAN single point, 2 runs (8 atoms): 5 s (54 k-points) and 9 s (256 k-points) on 4 vCPUs (Intel Xeon).", "Our DFT code, r²SCAN single point with band energies (8 atoms, 108 k-points, bands at 51 k-points): 8 s on 16 vCPUs (Intel Xeon).", "Our DFT code, r²SCAN single point with band energies (8 atoms, 108 k-points, bands at 44 k-points): 7 s on 4 vCPUs (AMD EPYC 9R45).", "Our DFT code, r²SCAN DFPT Γ-point phonons, permittivity and Born charges with their ground state (8 atoms, 108 k-points, further k-points of its own for the field's response): 1.8 min on 4 vCPUs (Intel Xeon 6975P-C).", "pydefect, finite-size charge corrections: 3 s on 4 vCPUs (AMD EPYC)."]}}